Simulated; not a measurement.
{"formula": "NbVCoPt", "space_group": "Pmmm", "property": "a calculation that gave no result", "of": {"calculation": "magnetocrystalline anisotropy", "settings": {"functional": "r2SCAN", "self-consistent": false}}, "method": {"name": "magnetocrystalline anisotropy, for the crystal as relaxed in r²SCAN", "program": "dft"}, "notes": ["The remaining notes are on the crystal's structure and ground state.", "r²SCAN puts the magnetic metals Cr, Fe and Co too low in energy beside many of their compounds, so one that has been made can seem unstable, most of all where that element is among its competing phases.", "r²SCAN can give a metal moments that are too large, or that the real one lacks, and can choose the wrong order."], "caution": "The crystal's structure or ground state is in some doubt; see the notes after the results.", "structure": {"cell": {"a": 3.798, "b": 3.835, "c": 3.911}, "sites": [["Nb", "1a", 0, 0, 0], ["V", "1d", 0.5, 0, 0.5], ["Co", "1f", 0.5, 0.5, 0], ["Pt", "1g", 0, 0.5, 0.5]], "relaxed_in": "r²SCAN", "starting_structure": "a calculated one from the Alexandria database"}, "ground_state": {"method": "r²SCAN", "program": "dft", "energy_above_hull_meV_per_atom": 86, "magnetic_order": "antiferromagnetic"}, "notes_on_the_results": {"notes": ["The anisotropy is not settled, since the spins' response to spin–orbit coupling comes out unstable. An unstable response may be the method's fault, or the calculated collinear order may be no minimum.", "The remaining notes are on the crystal's structure and ground state.", "In its magnetic order, a distortion strains the crystal by up to 0.2%, which is averaged out in the structure that is given."]}, "run_times": {"this_calculation": ["r²SCAN single point with force-theorem magnetic anisotropy, stopped by an error, 3 runs (8 atoms, 360 k-points, spin-polarised): 57 s to 2.8 min each on 16 vCPUs, summing to 5.2 min."]}}